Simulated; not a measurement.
{"formula": "CsAgTiO3", "space_group": "C2/c", "property": "relaxed structure and formation energy", "method": {"name": "r²SCAN", "program": "dft", "known_error": "On oxides and halides in our tests, it missed measured formation enthalpies by 0.07 eV per atom and volumes by 1% on average. Its competing phases and elements may have used any of our builds. Put on one zero, their energies agreed within 0.13 meV per atom in nine of ten, but about one magnetic run in fifty ended in another state."}, "notes": ["A learned potential took the relaxation's first steps, and DFT finished it. No distortion of lower symmetry was looked for, except any that an order of spins or orbitals brings, so the crystal may be unstable against one.", "The hull is built from a list of measured and predicted phases of these elements, in the same method. Most of those were relaxed by a learned potential and then loosely by DFT, which in a few left the potential's cell as it was.", "In our tests the cohesive energies of 22 transition metals missed by 0.4 eV per atom on average, and a compound carries its elements' errors in proportion.", "A label such as O1 counts that element's sites, in the structure's order.", "The formation energy is relative to bcc Cs, fcc Ag, ω-Ti (lower in r²SCAN than its usual form) and O₂ molecules.", "Our list of phases has no other structure of this formula, so none was compared.", "r²SCAN puts Cu's and Ag's filled d levels too high, so such a compound's gap is typically 0.8 to 1.5 eV too narrow, and can close."], "structure": {"cell": {"a": 6.471, "b": 12.685, "c": 5.616, "beta": 100.86}, "sites": [["Cs", "4e", 0, 0.2547, 0.25], ["Ag", "4e", 0, 0.5322, 0.25], ["Ti", "4e", 0, 0.9527, 0.25], ["O", "4e", 0, 0.817, 0.25], ["O", "8f", 0.1901, 0.0182, 0.0694]], "relaxed_in": "r²SCAN", "before_relaxation": {"source": "a calculated one, made by putting other elements into a structure from the Materials Project or the Crystallography Open Database and relaxing it with the learned potential PET-OMat", "space_group": "C2/c", "cell": {"a": 6.62, "b": 13.224, "c": 5.681, "beta": 103.27}, "sites": [["Cs", "4e", 0, 0.2498, 0.25], ["Ag", "4e", 0, 0.5251, 0.25], ["Ti", "4e", 0, 0.9535, 0.25], ["O", "4e", 0, 0.8221, 0.25], ["O", "8f", 0.1878, 0.0182, 0.0807]]}}, "values": {"formation_energy_eV_per_atom": -2.168, "energy_above_hull_meV_per_atom": 44, "cohesive_energy_eV_per_atom": 4.96, "band_gap_eV": 2.23, "gap_is_direct": true, "least_direct_gap_eV": 2.23, "density_g_per_cm3": 4.94, "volume_Å3_per_atom": 18.86, "magnetic_order": "none", "dimensions_of_bonding": 3, "is_polar": false, "nearest_neighbours_Å": {"Ti–O": 1.72, "Ag–O": 2.08, "Cs–O": 2.95}, "neighbours": {"Cs": "6 O (2 at 2.95, 2 at 3.33 and 2 at 3.47 Å, the nearest two 144° apart) [4 more O at 3.93 to 3.99 Å]", "Ag": "4 O (2 at 2.08 and 2 at 3.00 Å, the nearest two 170° apart) and 2 Ag at 2.92 Å [AgO₄, all to one side, with angles of 65, 112, 155 and 170°]", "Ti": "5 O (1 at 1.72, 2 at 1.92 and 2 at 2.01 Å)", "O1": "1 Ti at 1.72 Å and 4 Cs (2 at 2.95 and 2 at 3.33 Å)", "O2": "2 Ti at 1.92 and 2.01 Å, 2 Ag at 2.08 and 3.00 Å and 1 Cs at 3.47 Å"}, "shortest_distances_of_other_pairs_Å": {"Ti–Ti": 3.05, "Ag–Ti": 3.39, "Cs–Ag": 3.52, "Cs–Ti": 3.83, "Cs–Cs": 3.87}, "lowest_mixture_of_other_formulas": [{"formula": "Cs2Ti2O5", "space_group": "C2/m", "share_of_atoms": 0.75, "formation_energy_eV_per_atom": -2.9, "structure_is_by_analogy": true}, {"formula": "Ag2O", "space_group": "Pn-3m", "share_of_atoms": 0.25, "formation_energy_eV_per_atom": -0.148, "structure_is_from": "the Materials Project"}], "energy_above_that_mixture_meV_per_atom": 44}, "notes_on_the_results": {"notes": ["Through its 4 O, Ag shares edges with 2 Ag and 2 Ti, and corners with 4 Ti. Through its 5 O, Ti shares edges with 2 Ag and 2 Ti, and corners with 4 Ag. That count leaves out Cs.", "No moments survive from a start with parallel spins.", "The band gap is direct, at Γ."]}, "run_times": {"relaxation_and_ground_state": ["The learned potential PET-MAD, first guess at the structure, which DFT may not use (12 atoms): 10 s on 4 vCPUs (AMD EPYC).", "r²SCAN single point, 2 runs (12 atoms): 12 s (45 k-points, spin-polarised) and 13 s (192 k-points) on 4 vCPUs (Intel Xeon 6975P-C).", "r²SCAN relaxation (12 atoms, 45 k-points, 7 steps): 14 s on 4 vCPUs (Intel Xeon 6975P-C).", "r²SCAN single point with band energies, 2 runs (12 atoms, 45 k-points): 8 s (bands at 5 k-points) and 14 s (bands at 96 k-points) on 4 vCPUs (Intel Xeon 6975P-C).", "Together these used 4.7 vCPU-minutes."]}}